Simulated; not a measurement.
{"formula": "Li3ScBr4Cl2", "space_group": "C2", "property": "effective masses", "method": {"name": "r²SCAN without spin–orbit coupling or phonons, as the bare bands' conductivity masses, averaged over each edge's carriers at 300 K", "program": "The DFT code and BoltzTraP2 26.3.1"}, "notes": ["A carrier's mass is the harmonic mean over directions.", "The distance to the next band is the least at one k-point, among the states within 0.1 eV of the edge.", "Coordinates of k are in the reciprocal axes of the conventional cell.", "The remaining notes are on the crystal's structure and ground state.", "The gap of a halide in r²SCAN is typically 25 to 35% too narrow, by our tests."], "caution": "Some of these results are doubtful; see the notes after them.", "structure": {"cell": {"a": 6.632, "b": 11.445, "c": 6.69, "beta": 109.83}, "sites": [["Li", "2a", 0, 0, 0], ["Li", "2a", 0, 0.3268, 0], ["Li", "2b", 0, 0.5284, 0.5], ["Sc", "2a", 0, 0.6657, 0], ["Br", "4c", 0.2377, 0.5017, 0.252], ["Br", "4c", 0.2461, 0.829, 0.239], ["Cl", "4c", 0.243, 0.6573, 0.7831]], "relaxed_in": "r²SCAN", "starting_structure": "a calculated one, made by putting other elements into a structure from the Materials Project or the Crystallography Open Database and relaxing it with the learned potential PET-OMat"}, "values": {"electron_mass_mₑ": 5.0, "electron_masses_by_direction_mₑ": {"at 9° from [101]": 3.6, "along b": 4.5, "at 9° from [10−1]": 9.8}, "electron_density_of_states_mass_mₑ": 5.8, "effective_density_of_conduction_states_at_300_K_per_cm3": 3.5e+20, "conduction_bottom_at": "zone-boundary point k = (0, 1, 0)", "distance_to_the_next_conduction_band_eV": 0.01, "hole_mass_mₑ": 2.0, "hole_masses_by_direction_mₑ": {"along [101]": 0.95, "along b": 3.6, "along [10−1]": 6.4}, "hole_density_of_states_mass_mₑ": 3.0, "effective_density_of_valence_states_at_300_K_per_cm3": 1.3e+20, "valence_top_at": "zone-boundary point k = (0, 1, 0)", "distance_to_the_next_valence_band_eV": 0.13}, "ground_state": {"method": "r²SCAN", "program": "dft", "energy_above_hull_meV_per_atom": 9, "magnetic_order": "none"}, "notes_on_the_results": {"notes": ["With spin–orbit coupling the valence top is at Γ, so the holes' masses may differ from these."], "on_the_method": {"known_error": "We have no test on bands as narrow as its electrons', whose masses depend strongly on the functional, and whose real carriers often hop as small polarons, while in our tests the holes' masses of nine semiconductors were 13% off HSE06's."}}, "run_times": {"this_property": ["r²SCAN single point with band energies (10 atoms, 36 k-points, bands at 77 k-points): 24 s on 4 vCPUs (Intel Xeon).", "r²SCAN single point with band energies, 4 runs (10 atoms, 36 k-points): from 6 s (bands at 287 k-points) to 10 s (bands at 320 k-points) on 16 vCPUs (AMD EPYC), summing to 31 s.", "BoltzTraP2, band interpolation and Boltzmann transport (10 atoms, 7 bands, 597 irreducible k-points): 7 s on 4 vCPUs (Intel Xeon).", "Together these used 10 vCPU-minutes."]}}